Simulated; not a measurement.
{"title": "A matched pair for the selective deposition of Ru: Ru(EtCp)₂, with EtOH as the inhibitor, on Co(0001) and on SiOCH", "precursor": "Ru(EtCp)₂ [bis(ethylcyclopentadienyl)ruthenium]", "inhibitor": "EtOH [ethanol]", "co-reactant": "H₂ [hydrogen]", "series": ["Selective deposition: Ru(EtCp)₂ [bis(ethylcyclopentadienyl)ruthenium], after EtOH [ethanol], on two surfaces. The first is each member in turn, and the second is methylated amorphous SiO₂ (a model of SiOCH), with 2.8 Si–CH₃ and 1.4 OH per nm²", "Selective deposition: Ru(EtCp)₂ [bis(ethylcyclopentadienyl)ruthenium], after each inhibitor, on two surfaces. The first is bare Co(0001), and the second is methylated amorphous SiO₂ (a model of SiOCH), with 2.8 Si–CH₃ and 1.4 OH per nm²"], "method": "Plane-wave PAW DFT, on periodic slabs. Learned potentials quenched any glass and proposed the poses and paths, and r²SCAN+rVV10 refined the lowest, so it gives the structures, bond lengths and charges. The other functionals' energies are single points on those structures, with hybrids only where the slab has a gap. A lower pose or path may exist, and only a few sorts of first reaction were searched. On a layer those were up to three sorts at what is left of the surface, and one attack on the inhibitor.", "known_errors": "Such calculations failed our test of whether they predict a measured selectivity. A kinetic rule, which we fixed beforehand, turned their energies into a call of growth on one surface, on the other, or with no selectivity. It was right for 22 of 50 published cases (44%), where always saying “no selectivity” is right for 25. Of the 25 selective cases it got 6 and had 3 backwards, and it called 9 of the other 25 selective. Where all the functionals agreed it was right for 19 of 38. On 24 further cases it got 11, as does that same guess. This tests the slabs, the energies and that rule together, and says nothing of any one energy's accuracy. The simpler comparisons of rates that are given here weren't tested themselves, and neither they nor the methods' agreement should be read as a forecast of whether or where a film grows. Each surface is one small, ideal patch, which is taken to stay as it is. A rate is that of the most reactive site that was found, however scarce, so a face with few such sites can seem as reactive as one with many. Steps, grain boundaries, dirt, later reactions, the precursor's decomposition in the gas and the growth of nuclei are left out, so a ratio of first steps' rates isn't a film's selectivity. This method's transition states missed our check against measurements: r²SCAN+rVV10 put 18 of 19, mostly of small molecules on silicon and metals, lower against the gas than experiments do, and was off by 0.38 eV on average (76% of their mean size, or 3.7 decades in a rate at 250 °C), and rev-vdW-DF2 by 0.30 eV (59%). A second check judged r²SCAN+rVV10's mean errors by pass marks that we fixed beforehand. Its measurements are mostly of small molecules, and its desorptions mostly of weakly bound ones, near 200 K. The 55 free-energy barriers to desorption from metals were 22% off, mostly too high, which passes, but is no better than guessing one value for all (rev-vdW-DF2 was 30% off, mostly too low, and misses). Without Au and Ag r²SCAN+rVV10's error is 32%, which would miss. The 31 on bare oxides and graphite were 18% off, which passes (rev-vdW-DF2 was 29% off, and misses). The 20 prefactors of desorption were 1.5 decades off, mostly too high, which only just passes, but is no better than guessing one value for all. The 16 free-energy barriers to a first reaction on metals were 26% off, mostly too low, which misses (rev-vdW-DF2 was 26% off, mostly too low, and misses). The 14 free-energy barriers to a layer's decomposition on metals were 51% off, mostly too high, which misses, and is no better than guessing one value for all (rev-vdW-DF2 was 50% off, and misses). The worst was four times too high, in a perfect layer that left its fragments no free site, and 3 more layers gave no value. The 10 chances that a precursor reacts at a collision were 4.2 decades off, too high in 8, which misses, and is no better than guessing one value for all (rev-vdW-DF2 was 4.0 decades off, too high in 8, and misses). About half of those references are our estimates from the dose that saturates a face, whereas the calculation is for its best site. The 12 chances that H₂ or CH₄ reacts at a collision with a metal were 1.6 decades off, too high in 12, which passes (rev-vdW-DF2 was 1.0 decades off, too high in 10, and passes). The 43 full layers' densities were 27% off, which misses. On metals the outcome was right for 42 of 43 molecules that react on heating, and 18 of 27 that leave whole, which misses. Another 5 of its slowest cases hadn't ended. No rate was checked for a precursor of Mo, Ru or Hf, on a native oxide, or for any precursor on a layer. The SiOCH slab may not be in its lowest form. ", "definitions": "Energies are electronic ones, in eV, with no zero-point term. A binding energy, a top and a reaction energy count from the surface and the molecule apart, and are negative where they lie lower. A reaction's top is its highest saddle, or what stands in for one, and its products may lie higher still. Its barrier is that top above the whole molecule's bound state, as it's given. No barrier was searched between that state and the gas or a path's start, so the desorption barrier is taken as the binding's size. A reaction's values are those of the site where its path was followed, and its product may lie lower at another. A table of the fastest reaction's rates takes each method's own fastest at each temperature. But on a layer each reaction's way in from the gas was followed too, and gives the top where it's the harder step. A layer's loss counts from the intact layer, with any co-reactant apart. It's that of one of the better-held molecules, so a weaker one may go sooner, and the last ones later. A method that has no value for it is given r²SCAN+rVV10's in the fates. Those and the uptakes are a freshly dosed layer's, before any co-reactant. A star marks what is bound to the surface, and ·H a molecule or ligand that has taken up a hydrogen.", "rates": {"about": "Rates are by transition-state theory, from each named method's energies on r²SCAN+rVV10's structures, with a value for each temperature. The spread is the range of the methods' logarithms. rev-vdW-DF2 and optB88-vdW are close kin, so their agreement shows little. Gases are ideal, with their translation, rigid rotation, symmetry number and spin. Calculated vibrations are r²SCAN+rVV10's harmonic ones, of the whole molecule and of the surface's light atoms that it engages. A small imaginary one counts as real, and any under 50 cm⁻¹ is raised to that. Estimated vibrations come from a rule of ours, which turns a gas's rigid motions into soft vibrations and is fitted to calculated ones, so their prefactors are only typical ones. On 919 calculated states, most of them outside that fit, it misses the free energy's thermal part by 12% on average (about 13-fold in a rate at 280 °C), and by far more with bulky ligands, so it's shifted to match a like calculated state where there is one. For a bulky precursor that is bonded or reacting on an insulator's layer, that shift instead comes from fits of ours to how tightly its structure is held, made on about 4,000 calculated states. With each face left out in turn, they miss those states' thermal part by 5% on average (about threefold in a rate at 250 °C). They're less sure in the most crowded states, and at a top that is no saddle. On a conductor's layer the same fits are used, and are less sure, since they were made on insulators. They're corrected there by half of their mean miss on the clean face, for that precursor or else for others. Every site is taken to cover 0.2 nm², to match the calculated one, to ignore its neighbours and to trap each molecule that strikes it while it's empty. Desorption follows from that by detailed balance. “At once” marks a constant over kT/h, about 10¹³ s⁻¹, where this theory fails and no spread is given. A reaction's rate is how fast an unreacted site is converted for good, if that were its only reaction. A product can fall back until its by-product leaves, or until a further step uses it up, which is assumed to take a second. Only the time that a site spends unreacted is counted, so a rate can exceed that step's. A layer's group that leaves as a molecule counts as lost only once it's in the gas. An H atom that splits off an arriving molecule on a metal is assumed not to return. The rate includes the wait for a molecule, so it can't exceed the collisions, and methods that all reach that limit may still differ on the barrier. Tunnelling, other conformers and a weakly bound molecule's free gliding are left out, so the spread isn't the whole error. These are single steps on an ideal face, and not rates of growth.", "celsius": [150, 250, 350], "pressures_Pa": {"precursor": 10, "inhibitor": 100, "co-reactant": 100}}, "surfaces": {"Co(0001)": {"is": "bare Co(0001)", "work_function_eV": {"r²SCAN+rVV10": 5.11}}, "SiOCH": {"is": "methylated amorphous SiO₂ (a model of SiOCH), with 2.8 Si–CH₃ and 1.4 OH per nm²", "note": "This is one patch of 1.5 nm² of one glass, whose sites differ from each other and from other patches'. It has strained small rings, and hollows about 5 Å deep. Its methyls are all on top, where a real low-k film also has them inside, and often pores.", "slab's_band_edges_from_the_vacuum_eV": {"r²SCAN+rVV10": {"highest_filled": -7.73, "lowest_empty": -1.43}, "HSE06-D3(BJ)": {"highest_filled": -8.57, "lowest_empty": -1.24}}}}, "precursor_on_the_clean_surfaces": {"Co(0001)": {"cell": "0.84 nm², 64 atoms before the gas, 3×3 k-points and 510 eV", "doubts": ["Some of these results are doubtful; see the notes after them."], "whole_molecule": {"held_by": "2 bonds between its C and the face's Co", "shortest_distances_Å": {"its C to the face's Co": 2.28}, "its_most_stretched_bond": "C–H, by 4%", "bader_charge_of_the_bound_molecule_e": -0.12, "binding_energy_eV": {"r²SCAN+rVV10": -1.3, "rev-vdW-DF2": -1.02, "optB88-vdW": -1.13, "spread": "0.28 eV (22%)"}, "vibrations": "calculated", "desorption": {"log10_prefactor_per_second_at_250_C": 17.5, "log10_rate_constant_per_second": {"r²SCAN+rVV10": [2.3, 5.3, 7.2], "rev-vdW-DF2": [5.6, 7.9, 9.5], "optB88-vdW": [4.3, 6.9, 8.6], "spread": [3.3, 2.6, 2.3]}}}, "fastest_reaction_by_r²SCAN+rVV10_at_250_C": {"equation": "Ru(EtCp)₂ → Ru(EtCp)* + EtCp*", "doubts": ["Some of these results are doubtful; see the notes after them."], "sort": "scission of its Ru–EtCp bond", "lengths_at_its_top_Å": {"Ru–C, parting": 2.29}, "barrier_eV": {"rev-vdW-DF2": 0.64, "optB88-vdW": 0.68}, "vibrations": "calculated", "log10_prefactor_per_second_at_250_C": 12.4, "notes_on_the_results": {"doubts": ["One of its bonds parts where no saddle was located, so its saddle is that of another stage.", "On its path the molecule comes near its periodic image, so the values include that contact.", "Its reaction energy is that of a lower form of the product, to which no way was calculated."]}}, "other_reactions": [{"equation": "Ru(EtCp)₂ → C₁₄H₁₇Ru* + H*, by C–H scission", "doubts": ["Some of these results are doubtful; see the notes after them."], "notes_on_the_results": {"doubts": ["Its saddle is very loose, or another motion's.", "On its path the molecule comes near its periodic image, so the values include that contact."]}}], "notes_on_the_results": {"doubts": ["The bound molecule comes within 2.6 Å of its periodic image, so its energy includes that contact.", "The lowest pose, at -1.28 eV in r²SCAN+rVV10, has one of the molecule's own bonds open. It isn't taken as the bound molecule, as a reaction's path opens such a bond on its way. That can be easy, and a molecule that settles in that pose is held more firmly, and may face higher barriers, than is given."]}}, "SiOCH": {"cell": "1.45 nm², 109 atoms before the gas, 1×1 k-points and 540 eV", "whole_molecule": {"held_by": "no bond or hydrogen bond, going by distances", "shortest_distances_Å": {"its C to the face's H": 2.1}, "bader_charge_of_the_bound_molecule_e": 0.03, "binding_energy_eV": {"r²SCAN+rVV10": -0.84, "rev-vdW-DF2": -0.77, "optB88-vdW": -1.1, "HSE06-D3(BJ)": -0.97, "ωB97M-V": -0.9, "spread": "0.33 eV (39%)"}, "vibrations": "calculated", "desorption": {"log10_prefactor_per_second_at_250_C": 17.3, "log10_rate_constant_per_second": {"r²SCAN+rVV10": [8.6, 10.3, 11.4], "rev-vdW-DF2": [9.3, 10.9, 11.9], "optB88-vdW": [5.5, 7.8, 9.3], "HSE06-D3(BJ)": [7.0, 9.0, 10.3], "ωB97M-V": [7.8, 9.6, 10.8], "spread": [3.8, 3.1, 2.6]}}}, "fastest_reaction_by_r²SCAN+rVV10_at_250_C": {"equation": "O–H* + Ru(EtCp)₂ → O–Ru(EtCp)* + EtCpH", "doubts": ["Some of these results are doubtful; see the notes after them."], "sort": "exchange of its EtCp with the face's O–H", "lengths_at_its_top_Å": {"O–H, parting": 1.24, "H–C, forming": 1.35, "Ru–O, forming": 2.17}, "barrier_eV": {"r²SCAN+rVV10": 2.02, "rev-vdW-DF2": 1.98, "optB88-vdW": 1.91, "HSE06-D3(BJ)": 2.21, "ωB97M-V": 2.35, "spread": "0.44 eV (22%)"}, "reaction_energy_with_the_by_product_in_the_gas_eV": {"r²SCAN+rVV10": 1.98, "rev-vdW-DF2": 1.89, "optB88-vdW": 1.57, "HSE06-D3(BJ)": 1.96, "ωB97M-V": 2.02, "spread": "0.45 eV (23%)"}, "desorption_barrier_of_the_by_product_eV": {"r²SCAN+rVV10": 1.73, "rev-vdW-DF2": 1.62, "optB88-vdW": 1.71, "HSE06-D3(BJ)": 1.57, "ωB97M-V": 1.57, "spread": "0.16 eV (9%)"}, "vibrations": "calculated", "log10_prefactor_per_second_at_250_C": 12.2, "notes_on_the_results": {"doubts": ["A stretch of its way has no located saddle, and a higher one may lie there."]}}}}, "inhibitor_on_the_clean_surfaces": {"Co(0001)": {"cell": "0.84 nm², 64 atoms before the gas, 3×3 k-points and 540 eV", "whole_molecule": {"held_by": "1 bond between its O and the face's Co", "shortest_distances_Å": {"its O to the face's Co": 2.12}, "bader_charge_of_the_bound_molecule_e": 0.0, "binding_energy_eV": {"r²SCAN+rVV10": -0.78, "rev-vdW-DF2": -0.63}, "vibrations": "calculated", "desorption": {"log10_prefactor_per_second_at_250_C": 16.1, "log10_rate_constant_per_second": {"r²SCAN+rVV10": [8.0, 9.5, 10.6], "rev-vdW-DF2": [9.8, 11.0, 11.8], "optB88-vdW": [9.0, 10.4, 11.3], "spread": [1.8, 1.5, 1.2]}}}, "fastest_reaction_by_r²SCAN+rVV10_at_250_C": {"equation": "EtOH → OEt* + H*, by O–H scission", "sort": "scission of its O–H bond", "lengths_at_its_top_Å": {"O–H, parting": 1.47}, "bader_charge_of_the_gas's_atoms_at_its_end_e": -0.94, "barrier_eV": {"r²SCAN+rVV10": 0.93, "rev-vdW-DF2": 0.82, "optB88-vdW": 0.86, "spread": "0.11 eV (12%)"}, "top_eV": {"r²SCAN+rVV10": 0.15, "rev-vdW-DF2": 0.2, "optB88-vdW": 0.17, "spread": "0.05 eV (33%)"}, "vibrations": "calculated and estimated", "log10_prefactor_per_second_at_250_C": 12.8}, "log10_rate_of_the_fastest_reaction_per_site_per_second": {"r²SCAN+rVV10": [1.8, 1.8, 1.9], "rev-vdW-DF2": [1.3, 1.4, 1.6], "optB88-vdW": [1.6, 1.7, 1.7], "spread": [0.5, 0.4, 0.3]}, "other_reactions": [{"equation": "EtOH → C₂H₅O* + H*, by C–H scission"}]}, "SiOCH": {"cell": "1.45 nm², 109 atoms before the gas, 1×1 k-points and 540 eV", "whole_molecule": {"held_by": "1 hydrogen bond between its O and the face's H and 1 hydrogen bond between its H and the face's O", "shortest_distances_Å": {"its O to the face's H": 1.7, "its H to the face's O": 2.17}, "bader_charge_of_the_bound_molecule_e": 0.03, "binding_energy_eV": {"r²SCAN+rVV10": -0.77, "rev-vdW-DF2": -0.73, "optB88-vdW": -0.86, "HSE06-D3(BJ)": -0.78, "ωB97M-V": -0.77, "spread": "0.13 eV (17%)"}, "vibrations": "calculated", "desorption": {"log10_prefactor_per_second_at_250_C": 16.5, "log10_rate_constant_per_second": {"r²SCAN+rVV10": [8.6, 10.2, 11.2], "rev-vdW-DF2": [9.2, 10.6, 11.5], "optB88-vdW": [7.6, 9.3, 10.4], "HSE06-D3(BJ)": [8.6, 10.1, 11.1], "ωB97M-V": [8.6, 10.2, 11.2], "spread": [1.6, 1.3, 1.1]}}}, "fastest_reaction_by_r²SCAN+rVV10_at_250_C": {"equation": "OH* + EtOH → OEt* + H₂O", "sort": "condensation of its O–H with the face's O–H group", "lengths_at_its_top_Å": {"O–H, parting": 1.13, "Si–O, parting": 1.86, "H–O, forming": 1.32, "Si–O, forming": 1.79}, "barrier_eV": {"r²SCAN+rVV10": 1.24, "rev-vdW-DF2": 1.22, "optB88-vdW": 1.27, "HSE06-D3(BJ)": 1.33, "ωB97M-V": 1.32, "spread": "0.11 eV (9%)"}, "top_eV": {"r²SCAN+rVV10": 0.47, "rev-vdW-DF2": 0.49, "optB88-vdW": 0.41, "HSE06-D3(BJ)": 0.55, "ωB97M-V": 0.55, "spread": "0.14 eV (30%)"}, "reaction_energy_with_the_by_product_in_the_gas_eV": {"r²SCAN+rVV10": -0.18, "rev-vdW-DF2": -0.18, "optB88-vdW": -0.26, "HSE06-D3(BJ)": -0.2, "ωB97M-V": -0.22, "spread": "0.08 eV (44%)"}, "desorption_barrier_of_the_by_product_eV": {"r²SCAN+rVV10": 0.34, "rev-vdW-DF2": 0.3, "optB88-vdW": 0.35, "HSE06-D3(BJ)": 0.31, "ωB97M-V": 0.31, "spread": "0.05 eV (15%)"}, "vibrations": "calculated and estimated", "log10_prefactor_per_second_at_250_C": 11.6}, "log10_rate_of_the_fastest_reaction_per_site_per_second": {"r²SCAN+rVV10": [-2.8, -4.2, -3.4], "rev-vdW-DF2": [-5.5, -4.4, -3.6], "optB88-vdW": [-3.4, -3.6, -2.9], "HSE06-D3(BJ)": [-3.0, -4.7, -4.0], "ωB97M-V": [-2.8, -4.5, -4.0], "spread": [2.7, 1.1, 1.1]}, "other_reactions": [{"equation": "EtOH → OEt* + H*, by O–H scission, opening one of the face's Si–O bonds", "notes_on_the_results": {"doubts": ["At 250 °C its product mostly falls back."]}}]}}, "inhibitor_layers": {"Co(0001)": {"height_Å": 4.5, "bonds_to_the_face": {"O–Co": {"for_each_molecule": 3.0, "mean_Å": 2.0}}, "share_of_the_face_hidden_from_above": 0.95, "widest_opening_from_above_Å": 0.4, "widest_opening_with_one_missing_Å": 2.7, "energy_of_adding_the_first_eV": {"r²SCAN+rVV10": -1.08, "rev-vdW-DF2": -0.83, "optB88-vdW": -0.92, "spread": "0.25 eV (23%)"}, "loss_by_heat": {"equation": "C₂H₅O* → C₂H₄O + H*", "doubts": ["Some of these results are doubtful; see the notes after them."], "top_eV": {"r²SCAN+rVV10": 0.97, "rev-vdW-DF2": 0.96, "optB88-vdW": 1.08, "spread": "0.12 eV (12%)"}, "reaction_energy_with_the_by_product_in_the_gas_eV": {"r²SCAN+rVV10": 1.37, "rev-vdW-DF2": 1.07, "optB88-vdW": 1.22, "spread": "0.30 eV (22%)"}, "vibrations": "calculated", "log10_rate_per_molecule_per_second": {"r²SCAN+rVV10": [3.2, 5.1, 6.4], "rev-vdW-DF2": [3.4, 5.2, 6.5], "optB88-vdW": [2.0, 4.2, 5.6], "spread": [1.4, 1.0, 0.9]}, "notes_on_the_results": {"doubts": ["The layer is crowded, in that its weakest molecule gains 0.6 eV less than a lone one in r²SCAN+rVV10. Any one molecule's loss can relieve that, so a fast loss may only thin the layer."]}}}, "SiOCH": {"doubts": ["Some of these results are doubtful; see the notes after them."], "height_Å": 2.4, "bonds_to_the_face": {"O–Si": {"for_each_molecule": 1.0, "mean_Å": 1.63}}, "hydrogen_bonds": {"the face's O–H to its O": {"for_each_molecule": 0.4, "mean_Å": 1.77}}, "share_of_the_face_hidden_from_above": 0.6, "widest_opening_from_above_Å": 4.0, "widest_opening_with_one_missing_Å": 4.1, "face's_protons_left_in_the_cell": {"O–H": 7}, "energy_of_adding_the_first_eV": {"r²SCAN+rVV10": -1.29, "rev-vdW-DF2": -1.25, "optB88-vdW": -1.39, "HSE06-D3(BJ)": -1.29, "ωB97M-V": -1.29, "spread": "0.14 eV (11%)"}, "notes_on_the_results": {"doubts": ["By r²SCAN+rVV10 this form wouldn't be taken up in 100 s at 100 Pa and then stay for a second, between 100 and 300 °C, so the layer may not form.", "Its first molecule's energy is -1.29 eV in r²SCAN+rVV10, where the separate calculation of its reactions on the clean face gave -0.85, at another site or in another pose or cell."]}}}, "precursor_on_a_full_layer": {"Co(0001)": {"note": "These take the layer as given, though r²SCAN+rVV10 doesn't show it to stay at 150 or 250 or 350 °C.", "cell": "1.47 nm², with 176 atoms in the slab and its layer, 2×2 k-points and a cutoff of 540 eV", "not_searched": ["The products of scission of its Ru–EtCp bond didn't keep their bonds as DFT relaxed them."], "whole_molecule": {"held_by": "no bond or hydrogen bond, going by distances", "shortest_distances_Å": {"its H to an inhibitor's H": 2.14}, "height_of_its_Ru_above_the_undisturbed_layer's_highest_heavy_atom_Å": 4.2, "bader_charge_of_the_bound_molecule_e": 0.0, "binding_energy_eV": {"r²SCAN+rVV10": -0.64, "rev-vdW-DF2": -0.55, "optB88-vdW": -0.79, "spread": "0.24 eV (38%)"}, "vibrations": "estimated", "desorption": {"log10_rate_constant_per_second": {"r²SCAN+rVV10": [12.0, "at once", "at once"], "rev-vdW-DF2": ["at once", "at once", "at once"], "optB88-vdW": [10.1, 11.7, 12.7]}}}, "fastest_reaction_by_r²SCAN+rVV10_at_250_C": {"equation": "Ru(EtCp)₂ → C₁₄H₁₇Ru* + H*, by C–H scission", "doubts": ["Some of these results are doubtful; see the notes after them."], "sort": "scission of one of its C–H bonds", "lengths_at_its_top_Å": {"C–H, parting": 2.03}, "barrier_eV": {"r²SCAN+rVV10": 2.49, "rev-vdW-DF2": 2.77, "optB88-vdW": 2.74, "spread": "0.28 eV (11%)"}, "top_eV": {"r²SCAN+rVV10": 1.86, "rev-vdW-DF2": 2.22, "optB88-vdW": 1.95, "spread": "0.36 eV (19%)"}, "reaction_energy_eV": {"r²SCAN+rVV10": 1.49, "rev-vdW-DF2": 1.6, "optB88-vdW": 1.34, "spread": "0.26 eV (17%)"}, "vibrations": "estimated", "log10_prefactor_per_second_at_250_C": 12.9, "notes_on_the_results": {"doubts": ["By r²SCAN+rVV10 at 250 °C its H could return within a second, so its rate holds only if that H is carried off.", "Its saddle wasn't followed down to the reactants and the products.", "Its product has a RuC₁₄H₁₇ with no bond to the face or the layer. Whether that would stay wasn't calculated.", "The search moved inhibitors by up to 2.5 Å across the face, and the energies include that. No barrier to those moves was calculated, so the layer may block more than this shows."]}}, "log10_rate_of_the_fastest_reaction_per_site_per_second": {"r²SCAN+rVV10": [-22.4, -18.4, -15.7], "rev-vdW-DF2": [-26.7, -21.9, -18.6], "optB88-vdW": [-23.5, -19.3, -16.4], "spread": [4.3, 3.5, 2.9]}, "other_reactions": [{"equation": "[C₂H₅O]* + Ru(EtCp)₂ → EtCp* + [C₂H₅O]Ru(EtCp), where the inhibitor's group is in square brackets", "doubts": ["Its way in between the inhibitors wasn't followed all the way from the gas, and may have a higher point.", "Some of these results are doubtful; see the notes after them."], "r²SCAN+rVV10": {"reaction_energy_with_the_by_product_in_the_gas_eV": 2.61}, "notes_on_the_results": {"doubts": ["Its saddle wasn't followed down to the reactants and the products."]}}]}, "SiOCH": "It wasn't calculated, since this layer isn't shown to stay at any of these temperatures, by any of the methods."}, "precursor_on_a_layer_with_one_molecule_missing": {"Co(0001)": {"note": "These take the layer as given, though r²SCAN+rVV10 doesn't show it to stay at 150 or 250 or 350 °C.", "cell": "1.47 nm², with 168 atoms in the slab and its layer, 2×2 k-points and a cutoff of 540 eV", "not_searched": ["The products of scission of its Ru–EtCp bond didn't keep their bonds as DFT relaxed them."], "whole_molecule": {"held_by": "no bond or hydrogen bond, going by distances", "shortest_distances_Å": {"its H to an inhibitor's H": 2.19}, "height_of_its_Ru_above_the_undisturbed_layer's_highest_heavy_atom_Å": 2.3, "bader_charge_of_the_bound_molecule_e": -0.01, "binding_energy_eV": {"r²SCAN+rVV10": -0.6, "rev-vdW-DF2": -0.47, "optB88-vdW": -0.77, "spread": "0.30 eV (50%)"}, "vibrations": "estimated", "desorption": {"log10_rate_constant_per_second": {"r²SCAN+rVV10": [12.4, "at once", "at once"], "rev-vdW-DF2": ["at once", "at once", "at once"], "optB88-vdW": [10.3, 11.9, 12.9]}}}, "fastest_reaction_by_r²SCAN+rVV10_at_250_C": {"equation": "Ru(EtCp)₂ → C₁₄H₁₇Ru* + H*, by C–H scission", "doubts": ["Some of these results are doubtful; see the notes after them."], "sort": "scission of one of its C–H bonds", "lengths_at_its_top_Å": {"C–H, parting": 1.57}, "barrier_eV": {"r²SCAN+rVV10": 1.42, "rev-vdW-DF2": 1.38, "optB88-vdW": 1.47, "spread": "0.09 eV (6%)"}, "reaction_energy_eV": {"r²SCAN+rVV10": -0.07, "rev-vdW-DF2": 0.3, "optB88-vdW": 0.09, "spread": "0.37 eV"}, "vibrations": "estimated", "log10_prefactor_per_second_at_250_C": 12.9, "notes_on_the_results": {"doubts": ["By r²SCAN+rVV10 at 250 °C its H could return within a second, so its rate holds only if that H is carried off.", "Its saddle wasn't followed down to the reactants and the products.", "The search met a form of the layer that lies 0.18 eV below the one that it was given, and its energies count from that."]}}, "log10_rate_of_the_fastest_reaction_per_site_per_second": {"r²SCAN+rVV10": [-10.0, -8.4, -7.3], "rev-vdW-DF2": [-11.1, -9.3, -8.0], "optB88-vdW": [-8.6, -7.2, -6.3], "spread": [2.5, 2.1, 1.7]}, "notes_on_the_results": {"doubts": ["The search met a form of the layer that lies 0.18 eV below the one that it was given, and its energies count from that."]}}, "SiOCH": "It wasn't calculated, since this layer isn't shown to stay at any of these temperatures, by any of the methods."}, "comparison": {"about": "These are calculated steps on ideal slabs, and no forecast of whether or where a film grows, even where the methods agree. A rule that we built on such steps called 22 of 50 published cases of selective deposition rightly (44%), where always saying “no selectivity” gets 25. What follows comes from the same states as the rates above. The precursor's uptake is how often an empty site gains it for at least a second. Where the bound molecule stays that long, every collision is assumed to count, less any that a calculated saddle before that state turns back. Otherwise it's the collisions times the chance of its likeliest reaction that leaves its central atom there. It has a range where a product can fall back or carry that atom off, or where the whole molecule, if it ignored its neighbours, would fill most sites but leaves within a second, as the further step that uses that state up takes a second or no time. Where r²SCAN+rVV10 has a by-product leave within that second, its calculated exit is the further step, and gives no range. By our own criterion the inhibitor stays where a lone molecule takes the layer's form within 100 s at 100 Pa, and then can't return to the gas within a second. A form that loses an H to a metal, or an acidic one to a bare metallic nitride's N or a metal's adsorbed O (whose hop to the metal is assumed), stays instead unless it's over 0.2 eV uphill in free energy, with that H adsorbed or gone as H₂ at 0.1 Pa, and always where we lack the H's energy. The layer is then taken to be complete, unless heat removes one of its molecules, or takes one over the top of a scission on a metal (other than a β hydrogen's), within a second, which may only thin it, and the precursor then has no rate. Nor has it where a form that wouldn't last crosses such a top, or loses one of two fragments other than H, sooner than it returns to the gas. Otherwise, where no form stays the surface is taken to be clean, though a few molecules may still break there, and where only another form does, whose layer wasn't calculated, the precursor has no rate. A layer is full by our own cut-off on what a further molecule gains, and a missing molecule's site is as it was before the inhibitor came. Further bonds, cross-links and reactions of a molecule's leftover ligands are left out, and only a few sorts of loss were searched. A form that has given off a by-product is assumed not to return, though on a hydroxylated oxide it might, by taking a neighbouring OH's proton.", "the_inhibitor's_fate": {"Co(0001)": {"r²SCAN+rVV10": ["thins or decomposes", "thins or decomposes", "thins or decomposes"], "rev-vdW-DF2": ["thins or decomposes", "thins or decomposes", "thins or decomposes"], "optB88-vdW": ["thins or decomposes", "thins or decomposes", "thins or decomposes"]}, "SiOCH": {"r²SCAN+rVV10": ["has no known fate (its layer's energies and a lone molecule's disagree)", "has no known fate (its layer's energies and a lone molecule's disagree)", "doesn't stay"], "rev-vdW-DF2": ["doesn't stay by the paths that were found", "has no known fate (its layer's energies and a lone molecule's disagree)", "doesn't stay"], "optB88-vdW": ["has no known fate (its layer's energies and a lone molecule's disagree)", "has no known fate (its layer's energies and a lone molecule's disagree)", "doesn't stay"], "HSE06-D3(BJ)": ["has no known fate (its layer's energies and a lone molecule's disagree)", "has no known fate (its layer's energies and a lone molecule's disagree)", "doesn't stay"], "ωB97M-V": ["has no known fate (its layer's energies and a lone molecule's disagree)", "has no known fate (its layer's energies and a lone molecule's disagree)", "doesn't stay"]}}, "log10_of_the_precursor's_uptake_on_Co(0001)_over_that_on_SiOCH": {"without the inhibitor": {"r²SCAN+rVV10": ["18.8 to 22.8", 18.6, 15.3], "rev-vdW-DF2": ["18.7 to 21.6"], "optB88-vdW": ["14.3 to 18.0", 14.1, 11.1]}}, "at_250_C": {"the inhibitor": "By r²SCAN+rVV10, on Co(0001) the inhibitor thins or decomposes, and on SiOCH it has no known fate (its layer's energies and a lone molecule's disagree). On Co(0001) heat removes a better-held molecule of the layer in about 10^-5 s (C₂H₅O* → C₂H₄O + H*, +1.4 eV), which may only thin it, as it's crowded. What that leaves can differ from the calculated gap. On SiOCH the inhibitor would react in about 10^4.2 s, so a longer dose or a slightly lower barrier would leave some of it. ", "without the inhibitor": "By r²SCAN+rVV10, on Co(0001) the precursor is taken up by reacting (Ru(EtCp)₂ → Ru(EtCp)* + EtCp*), at about 10^4 s⁻¹. On Co(0001) part of that reaction's way has no calculated top, so the rate may be too high. On SiOCH the precursor is taken up by reacting (O–H* + Ru(EtCp)₂ → O–Ru(EtCp)* + EtCpH), at under 10^-10 s⁻¹. On SiOCH part of that reaction's way has no calculated top, so the rate may be too high. Its calculated uptake is at least tenfold faster on Co(0001) by all 3 methods."}}, "run_times": {"about": "Measured hours of all the calculations that this pair draws on, most of which other records share. A card is a GPU.", "programs": ["dft", "dft", "PET-MAD-S 1.6.0", "PET-OMat-S 1.0.0", "simple-dftd3 1.7"], "r²SCAN+rVV10": {"core_hours": 3300.27, "card_hours": 1.53}, "rev-vdW-DF2": {"core_hours": 183.97}, "optB88-vdW": {"core_hours": 165.05}, "HSE06-D3(BJ)": {"core_hours": 0.23, "card_hours": 0.09}, "ωB97M-V": {"core_hours": 0.48, "card_hours": 0.19}, "searches, and other runs": {"core_hours": 882.35, "card_hours": 0.24}}}